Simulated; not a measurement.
{"material": "amorphous SiO₂/largely crystalline HfO₂ with an oxide layer of Th, at 3.6×10¹⁴ cations/cm²", "family": "thinner and thicker dipole layers between amorphous silica and largely crystalline hafnia", "design": {"dopant": "Th", "codopant": null, "share": 50, "cations": 4}, "added_cations_1e14_per_cm2": {"Th": 3.63}, "method": "Learned potentials made this structure. NEP89 quenched the two films, and PET-MAD relaxed them, and then, with every mass set to 25 u, melted the middle of the stack at 5000 K, held it at 3200 K for 4.5 ps, cooled it to 1400 K in 9 ps and then to 100 K, and relaxed it. r²SCAN at 500 eV (PAW, Γ point, dipole correction) then relaxed it for up to 12 steps, towards 0.12 eV/Å. Atoms tagged 0 stayed where the potentials put them, and those tagged 2 moved as one body. The undoped stacks' and crystalline oxides' values were calculated beforehand in the DFT code, with the same PAW files. A threshold shift is the vacuum step of a blank, which is the same stack with a layer of HfO₂, less this stack's. The blank's layer has as many cations as this one. What HSE06 adds to the blank is taken from a blank with eight. No cell was tested for whether bonds still join the silica to the hafnia.", "check_against_measurements": "At this dose the method failed its check. With La, Al and Y, mean shifts from the blank were 0.165 V off, where predicting no shift gives 0.166, though the three came out in the measured order. From the stack with no layer, which wasn't the check's zero, they were 0.05 V off. The measured values were interpolated or scaled from other doses, and the other elements and quantities are unchecked at this one. No measured shift was compared for Th.", "limits": "There is no silicon channel, gate metal or fixed charge, and the layer was put at the interface by hand. The potentials have no explicit long-range electrostatics. PET-MAD's energies favour large dipoles more than r²SCAN's do, so it probably exaggerates differences between layers. The slab's free faces can set its gap. The melt's height is fixed by an assumed volume for each oxide, which the added thickness mostly repeats.", "note": "This is one small glass. Its step scatters from glass to glass by 0.6 to 1.2 V, depending on the layer, so only the mean of many is a prediction. A state's shares are as the DFT code divides it among the atoms, and another division would give other shares.", "zero_of_the_shifts": "The blank only adds HfO₂ to HfO₂, which should shift nothing, yet its vacuum step lies 0.21 ± 0.05 V from that of the stack with no layer, for an unknown cause. So the zero of these shifts is unsure by about that much, and those from the blank were mostly more negative than the measured ones.", "threshold_shift_of_all_cells_V": {"mean": -0.391, "standard_error": 0.071, "cells": 128, "mean_from_the_stack_with_no_layer": -0.178}, "r2SCAN": {"vacuum_step_hafnia_less_silica_eV": -0.983, "slab_gap_eV": 4.173, "highest_filled_state_shares": {"O": 0.96, "Si": 0.0, "Hf": 0.04, "Th": 0.0}, "lowest_empty_state_shares": {"O": 0.38, "Si": 0.0, "Hf": 0.28, "Th": 0.33}, "threshold_shift_V": -0.405, "largest_force_left_eV_per_angstrom": 0.092, "dopants": {"Th": {"effective_coordination_number": 5.83, "oxygen_bond_angstrom": 2.353, "share_of_its_oxygens_on_Si": 0.38, "share_of_its_oxygens_on_Hf": 0.67}}, "Si_O_Si_bridges": 41, "oxygens_on_one_Si": 14, "O_O_bonds": 0}, "structure_from_the_learned_potentials": {"cell_angstrom": [10.5, 10.5, 28.0], "elements": "O O Si O Si O O O O O Si Si O O O O O O O Si O O Si O O O O O Si O O O O Si O Si O Si O O Si O O O Si O O O Si O Si Si Si Si Si O O O O O O O O O Si Si Si Si O Si O Si O O O Hf O O O O O O O Hf Hf O O O O O Hf Hf O O O O O O Hf Hf O O Hf O Hf O O Hf Hf O Hf Hf O O Hf O Hf O O Hf O O O O O O Hf O Hf O O Hf O O O Hf O Hf Hf O O Hf Hf O Th O O O O Th O O Th O Th O", "tags": "111011001000011111000100110010101011101010011011010000000011000001111111212212121112222111212211112111111221122112221222212122221122111211222112111111111111", "positions_angstrom": [[9.384, 2.697, 13.344], [10.244, 4.569, 9.433], [1.26, 0.687, 9.17], [2.556, 7.418, 8.625], [9.352, 1.42, 12.39], [6.646, 9.197, 12.894], [2.048, 0.667, 7.798], [3.734, 3.728, 5.864], [1.181, 9.638, 9.702], [0.396, 8.59, 7.58], [4.088, 7.032, 8.274], [5.14, 9.681, 6.745], [4.251, 5.845, 7.187], [2.648, 1.652, 12.918], [2.304, 9.726, 12.225], [6.963, 3.913, 12.455], [0.284, 7.165, 9.89], [0.965, 5.259, 11.625], [7.866, 5.01, 7.475], [4.957, 4.532, 6.548], [5.914, 10.472, 7.947], [8.301, 10.452, 9.056], [1.022, 4.642, 8.438], [4.654, 8.32, 7.484], [8.599, 1.725, 10.939], [6.428, 9.144, 10.217], [7.579, 8.41, 7.776], [7.849, 2.363, 8.214], [10.48, 6.715, 14.735], [9.134, 9.117, 5.703], [4.917, 0.087, 16.758], [1.551, 3.405, 7.526], [7.041, 4.317, 9.844], [1.189, 8.236, 8.928], [1.076, 3.247, 15.499], [10.268, 5.752, 10.597], [4.57, 8.43, 11.688], [7.139, 3.821, 8.294], [3.303, 6.404, 11.641], [9.204, 5.132, 5.332], [2.503, 4.995, 11.113], [6.347, 9.361, 5.67], [3.873, 10.435, 6.072], [2.302, 4.913, 9.47], [1.857, 4.646, 15.758], [7.524, 7.031, 5.589], [6.157, 6.177, 11.663], [2.218, 1.314, 10.32], [2.306, 0.413, 6.214], [3.093, 4.813, 14.732], [7.704, 5.474, 5.926], [7.001, 9.549, 8.77], [0.225, 5.644, 5.72], [2.143, 3.384, 5.984], [7.676, 8.526, 6.15], [5.615, 3.677, 7.765], [6.231, 4.824, 5.52], [2.024, 1.841, 5.481], [4.922, 6.704, 9.576], [10.355, 1.471, 9.001], [0.423, 7.21, 5.264], [0.58, 5.734, 7.313], [1.295, 9.807, 5.548], [1.266, 4.502, 5.155], [0.193, 8.676, 5.988], [4.818, 6.894, 11.164], [7.273, 5.004, 11.29], [8.754, 1.46, 9.321], [8.774, 5.714, 11.254], [5.748, 9.622, 11.627], [5.225, 0.625, 11.776], [1.926, 0.727, 11.803], [9.177, 6.923, 21.01], [3.782, 1.976, 15.128], [7.427, 9.676, 22.784], [5.68, 8.387, 22.404], [6.534, 8.626, 15.853], [2.182, 4.403, 20.82], [5.913, 5.939, 17.06], [3.931, 1.993, 22.843], [8.478, 7.63, 18.154], [2.921, 9.468, 14.966], [3.56, 6.76, 16.49], [9.184, 3.144, 22.408], [0.429, 0.559, 21.31], [5.685, 4.395, 20.824], [0.433, 1.993, 22.837], [8.722, 5.171, 16.719], [0.39, 0.451, 19.23], [1.936, 1.006, 17.223], [9.178, 8.388, 22.402], [8.858, 1.55, 17.93], [3.925, 9.677, 22.778], [7.429, 7.236, 22.831], [0.357, 0.931, 12.059], [5.653, 3.704, 14.956], [7.427, 5.247, 19.212], [9.755, 5.454, 14.082], [7.429, 5.804, 21.304], [2.196, 9.993, 18.672], [7.489, 2.376, 16.77], [6.367, 1.11, 14.538], [7.742, 6.995, 16.363], [4.472, 7.462, 14.302], [2.276, 6.717, 18.037], [3.926, 7.238, 22.83], [3.929, 4.433, 22.776], [5.465, 1.911, 16.328], [9.342, 4.944, 18.589], [0.425, 9.678, 22.775], [3.928, 5.806, 21.304], [9.447, 9.23, 18.679], [3.416, 8.557, 18.034], [7.433, 1.991, 22.845], [3.93, 0.559, 21.316], [0.431, 4.434, 22.772], [4.404, 8.738, 16.178], [5.683, 9.646, 20.826], [2.18, 6.926, 21.006], [5.684, 3.141, 22.411], [2.182, 1.673, 21.022], [6.924, 5.999, 14.726], [5.679, 6.92, 21.014], [0.847, 8.391, 18.355], [2.177, 9.649, 20.82], [9.182, 4.398, 20.821], [2.182, 3.145, 22.406], [5.682, 1.67, 21.029], [2.828, 8.187, 13.328], [3.53, 0.899, 19.244], [9.18, 1.674, 21.024], [7.431, 0.556, 21.317], [0.55, 5.81, 19.11], [0.945, 6.047, 15.975], [9.386, 10.408, 16.991], [2.178, 8.39, 22.4], [3.834, 5.804, 19.165], [5.522, 4.826, 18.659], [0.428, 5.808, 21.298], [7.434, 4.432, 22.779], [9.173, 9.649, 20.824], [7.414, 9.972, 14.459], [4.91, 5.688, 15.247], [0.43, 7.238, 22.826], [8.139, 4.029, 14.605], [8.856, 0.204, 13.353], [10.151, 3.109, 18.388], [4.741, 3.158, 17.898], [3.511, 3.888, 11.678], [1.787, 1.188, 14.998], [7.884, 0.396, 19.134], [9.344, 7.731, 15.331], [2.251, 2.757, 18.7], [2.314, 4.571, 17.355], [4.81, 2.549, 12.981], [1.082, 7.464, 13.8]]}, "structure_after_r2SCAN": {"cell_angstrom": [10.5, 10.5, 28.0], "elements": "O O Si O Si O O O O O Si Si O O O O O O O Si O O Si O O O O O Si O O O O Si O Si O Si O O Si O O O Si O O O Si O Si Si Si Si Si O O O O O O O O O Si Si Si Si O Si O Si O O O Hf O O O O O O O Hf Hf O O O O O Hf Hf O O O O O O Hf Hf O O Hf O Hf O O Hf Hf O Hf Hf O O Hf O Hf O O Hf O O O O O O Hf O Hf O O Hf O O O Hf O Hf Hf O O Hf Hf O Th O O O O Th O O Th O Th O", "tags": "111011001000011111000100110010101011101010011011010000000011000001111111212212121112222111212211112111111221122112221222212122221122111211222112111111111111", "positions_angstrom": [[9.401, 2.712, 13.377], [10.251, 4.563, 9.439], [1.254, 0.689, 9.156], [2.556, 7.418, 8.625], [9.407, 1.481, 12.36], [6.644, 9.331, 12.89], [2.048, 0.667, 7.798], [3.734, 3.728, 5.864], [1.189, 9.646, 9.699], [0.396, 8.59, 7.58], [4.088, 7.032, 8.274], [5.14, 9.681, 6.745], [4.251, 5.845, 7.187], [2.736, 1.807, 12.821], [2.368, 9.876, 12.164], [7.017, 3.976, 12.419], [0.284, 7.177, 9.877], [0.984, 5.281, 11.608], [7.866, 5.01, 7.475], [4.957, 4.532, 6.548], [5.914, 10.472, 7.947], [8.296, 10.461, 9.061], [1.022, 4.642, 8.438], [4.654, 8.32, 7.484], [8.626, 1.775, 10.924], [6.449, 9.145, 10.218], [7.579, 8.41, 7.776], [7.849, 2.363, 8.214], [10.51, 6.884, 14.584], [9.134, 9.117, 5.703], [5.0, 0.274, 16.676], [1.551, 3.405, 7.526], [7.028, 4.349, 9.83], [1.189, 8.236, 8.928], [1.149, 3.434, 15.385], [10.281, 5.768, 10.584], [4.578, 8.502, 11.656], [7.139, 3.821, 8.294], [3.295, 6.495, 11.594], [9.204, 5.132, 5.332], [2.524, 5.066, 11.086], [6.347, 9.361, 5.67], [3.873, 10.435, 6.072], [2.305, 4.951, 9.447], [1.914, 4.844, 15.617], [7.524, 7.031, 5.589], [6.154, 6.225, 11.655], [2.244, 1.387, 10.232], [2.306, 0.413, 6.214], [3.153, 5.008, 14.598], [7.704, 5.474, 5.926], [7.001, 9.549, 8.77], [0.225, 5.644, 5.72], [2.143, 3.384, 5.984], [7.676, 8.526, 6.15], [5.615, 3.677, 7.765], [6.231, 4.824, 5.52], [2.024, 1.841, 5.481], [4.945, 6.735, 9.566], [10.35, 1.466, 8.972], [0.423, 7.21, 5.264], [0.58, 5.734, 7.313], [1.295, 9.807, 5.548], [1.266, 4.502, 5.155], [0.193, 8.676, 5.988], [4.824, 6.957, 11.146], [7.281, 5.072, 11.252], [8.758, 1.467, 9.313], [8.774, 5.773, 11.204], [5.762, 9.69, 11.6], [5.24, 0.696, 11.688], [1.999, 0.872, 11.736], [9.232, 7.158, 20.866], [3.858, 2.114, 15.025], [7.483, 9.91, 22.64], [5.735, 8.621, 22.26], [6.595, 8.806, 15.781], [2.237, 4.638, 20.676], [5.961, 6.144, 16.943], [3.986, 2.228, 22.699], [8.529, 7.84, 18.027], [2.984, 9.647, 14.885], [3.613, 6.956, 16.388], [9.239, 3.379, 22.264], [0.484, 0.794, 21.166], [5.74, 4.629, 20.68], [0.488, 2.228, 22.693], [8.783, 5.368, 16.594], [0.424, 0.693, 19.081], [1.968, 1.208, 17.089], [9.233, 8.622, 22.259], [8.952, 1.749, 17.805], [3.98, 9.912, 22.634], [7.484, 7.47, 22.687], [0.437, 1.1, 12.014], [5.714, 3.875, 14.879], [7.488, 5.465, 19.07], [9.778, 5.622, 13.937], [7.484, 6.039, 21.16], [2.238, 10.214, 18.526], [7.562, 2.6, 16.69], [6.487, 1.293, 14.461], [7.791, 7.18, 16.24], [4.543, 7.648, 14.22], [2.344, 6.927, 17.93], [3.982, 7.472, 22.686], [3.984, 4.667, 22.632], [5.522, 2.102, 16.241], [9.407, 5.158, 18.457], [0.48, 9.913, 22.631], [3.983, 6.041, 21.16], [9.492, 9.434, 18.534], [3.461, 8.763, 17.938], [7.488, 2.226, 22.701], [3.985, 0.794, 21.172], [0.486, 4.668, 22.628], [4.473, 8.93, 16.094], [5.738, 9.88, 20.682], [2.235, 7.16, 20.862], [5.739, 3.376, 22.267], [2.237, 1.908, 20.878], [6.978, 6.168, 14.618], [5.734, 7.154, 20.87], [0.882, 8.624, 18.236], [2.232, 9.884, 20.676], [9.237, 4.633, 20.677], [2.237, 3.38, 22.262], [5.738, 1.905, 20.885], [2.884, 8.348, 13.266], [3.565, 1.128, 19.1], [9.235, 1.908, 20.88], [7.486, 0.791, 21.173], [0.613, 6.023, 18.969], [0.982, 6.224, 15.816], [9.409, 10.604, 16.827], [2.233, 8.624, 22.256], [3.902, 6.02, 19.03], [5.583, 5.034, 18.533], [0.484, 6.043, 21.154], [7.489, 4.666, 22.635], [9.228, 9.883, 20.68], [7.493, 10.126, 14.407], [4.965, 5.868, 15.138], [0.485, 7.472, 22.682], [8.185, 4.192, 14.547], [8.952, 0.198, 13.241], [10.223, 3.333, 18.244], [4.796, 3.369, 17.782], [3.588, 4.0, 11.616], [1.83, 1.353, 14.88], [7.943, 0.633, 18.997], [9.383, 7.906, 15.191], [2.284, 2.98, 18.552], [2.383, 4.793, 17.212], [4.908, 2.657, 12.906], [1.114, 7.638, 13.658]]}, "run_times": ["melt and quench of 2 cells with the learned potential PET-MAD, 64 runs (156 atoms): 2,173 to 4,870 s each on 4 vCPUs (AMD EPYC, Intel Xeon).", "r²SCAN relaxation, 128 runs (156 atoms): 116 to 802 s each on 16 vCPUs (AMD EPYC, Intel Xeon).", "HSE06 single point, 4 runs (156 atoms): 356 to 681 s each on 16 vCPUs (AMD EPYC, Intel Xeon)."]}